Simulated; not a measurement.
{"formula": "Li3AmSb2", "space_group": "P-3m1", "property": "relaxed structure and formation energy", "method": {"name": "r²SCAN", "program": "dft", "known_error": "On compounds of Pa to Cm in our tests, with or without rVV10, it missed over 50 measured formation enthalpies by 0.07 to 0.08 eV per atom and 147 volumes by 2.2% on average."}, "notes": ["DFT took every step of the relaxation. No distortion of lower symmetry was looked for, except any that an order of spins or orbitals brings, so the crystal may be unstable against one.", "The values with spin–orbit coupling rest on a further run, with no atom moved and the spins started along c. All the others leave it out. With Pa to Cm we haven't tested the coupling's effect on the formation energy against measurement, and it can differ much between functionals and between programs.", "The hull is built from a list of measured and predicted phases of these elements, in the same method. Most of those were relaxed by a learned potential and then loosely by DFT, which in a few left the potential's cell as it was.", "In our tests the cohesive energies of Th to Cm missed by up to 1 eV per atom.", "The density takes Am's mass number as 243.", "The states at the Fermi level are averaged over about 0.1 eV.", "A label such as Li1 counts that element's sites, in the structure's order.", "Our list of phases has no other structure of this formula, so none was compared.", "Nearly all the compounds of Am from which the hull is built are copies of like elements' compounds, so a missing competing phase is likelier than usual.", "A partly filled 5f shell has several states in r²SCAN, and a calculation can end in one that is up to 0.1 eV per atom above the lowest, with another gap and another ranking of the magnetic orders. In our tests, r²SCAN's volumes for metals with moments on americium ran from 4 to 15% too large. In our tests against measurement, r²SCAN bound trivalent americium too weakly, by about 0.8 eV for each Am atom, and tetravalent by 0.4. So it can make americium divalent where it really isn't.", "The moments on americium are the spins alone, without the orbital moment. In trivalent americium, the usual kind, the orbital moment cancels the spin, so americium may really have no moment.", "Americium has no stable isotope, so this crystal is radioactive.", "DFT can miss strong correlation in the 5f bands of americium, so the real states at the Fermi level may be quite different.", "r²SCAN can give a metal moments that are too large, or that the real one lacks, and can choose the wrong order."], "structure": {"cell": {"a": 4.606, "c": 7.29}, "sites": [["Li", "1a", 0, 0, 0], ["Li", "2d", "1/3", "2/3", 0.147], ["Am", "1b", 0, 0, 0.5], ["Sb", "2d", "1/3", "2/3", 0.7527]], "relaxed_in": "r²SCAN", "before_relaxation": {"source": "a guess, made by putting other elements into another crystal's structure, with its cell estimated from like compounds, by learned potentials and a fit to DFT's volumes", "space_group": "P-3m1", "cell": {"a": 4.588, "c": 7.33}, "sites": [["Li", "1a", 0, 0, 0], ["Li", "2d", "1/3", "2/3", 0.1467], ["Am", "1b", 0, 0, 0.5], ["Sb", "2d", "1/3", "2/3", 0.7555]]}}, "values": {"formation_energy_eV_per_atom": -0.861, "energy_above_hull_meV_per_atom": 1, "cohesive_energy_eV_per_atom": 2.88, "band_gap_eV": 0.0, "states_at_fermi_level_per_eV_per_atom": 0.52, "unenhanced_sommerfeld_coefficient_mJ_per_K2_per_mol_of_atoms": 1.22, "density_g_per_cm3": 6.29, "volume_Å3_per_atom": 22.32, "magnetic_order": "antiferromagnetic", "kind_of_order_is_decided_in_this_method": true, "net_moment_μB_per_formula_unit": 0.0, "formation_energy_with_spin_orbit_eV_per_atom": -0.874, "band_gap_with_spin_orbit_eV": 0.0, "states_at_fermi_level_with_spin_orbit_per_eV_per_atom": 0.55, "dimensions_of_bonding": 3, "is_polar": false, "nearest_neighbours_Å": {"Li–Sb": 2.76, "Li–Li": 2.87, "Am–Sb": 3.23}, "neighbours": {"Li1": "6 Li at 2.87 Å, 6 Sb at 3.21 Å and 2 Am at 3.64 Å", "Li2": "4 Sb (3 at 2.76 and 1 at 2.87 Å), 3 Li at 2.87 Å and 3 Am at 3.70 Å [3 more Li at 3.42 Å]", "Am": "6 Sb at 3.23 Å and 8 Li (2 at 3.64 and 6 at 3.70 Å)", "Sb": "7 Li (3 at 2.76, 1 at 2.87 and 3 at 3.21 Å) and 3 Am at 3.23 Å"}, "lowest_mixture_of_other_formulas": [{"formula": "Li7Am4Sb6", "space_group": "C2/m", "share_of_atoms": 0.654, "formation_energy_eV_per_atom": -0.924, "structure_is_by_analogy": true}, {"formula": "Li3Sb", "space_group": "P6_3/mmc", "share_of_atoms": 0.308, "formation_energy_eV_per_atom": -0.742, "structure_is_from": "the Materials Project"}, {"formula": "AmSb2", "space_group": "Cmcm", "share_of_atoms": 0.038, "formation_energy_eV_per_atom": -0.766, "structure_is_by_analogy": true}], "energy_above_that_mixture_meV_per_atom": 1}, "notes_on_the_results": {"notes": ["The formation energy is relative to bcc Li, distorted double hcp Am (antiferromagnetic in r²SCAN, unlike the real metal) and rhombohedral Sb.", "The relaxed crystal is itself among the listed phases, one built by analogy with a form of Li₃NdSb₂."]}, "run_times": {"relaxation_and_ground_state": ["r²SCAN single point, 5 runs (6 atoms, spin-polarised): from 16 s (100 k-points) to 68 s (847 k-points) on 4 vCPUs (Intel Xeon), summing to 3.7 min.", "r²SCAN single point, 4 runs (12 atoms, spin-polarised): from 8 s (225 k-points, light settings) to 37 s (288 k-points, light settings) on 16 vCPUs, summing to 1.8 min.", "r²SCAN relaxation (6 atoms, 320 k-points, spin-polarised, 4 steps): 13 s on 16 vCPUs (AMD EPYC).", "r²SCAN single point with band energies (12 atoms, 450 k-points, bands at 115 k-points, spin-polarised): 20 s on 16 vCPUs (AMD EPYC).", "r²SCAN single point with density of states (12 atoms, 98 k-points, 784-point k-mesh for the density of states, spin-polarised): 15 s on 16 vCPUs (Intel Xeon).", "r²SCAN+SOC single point with density of states (12 atoms, 98 k-points, 784-point k-mesh for the density of states): 74 s on 16 vCPUs (AMD EPYC).", "Together these used 76 vCPU-minutes."]}}